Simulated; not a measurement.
{"formula": "CaY3Ti4O12", "space_group": "P1", "property": "orbital make-up of the electronic states", "method": {"name": "r²SCAN+U (U = 1.4 eV on Ti), with Löwdin's projections of the states", "program": "our DFT code", "known_error": "In our tests on eleven compounds of Cr to Ni, VASP's U, which acts on other orbitals than our DFT code's, gave the d states 1 to 9 points more of the valence edge, in one made the lowest empty state another band's, and moved the d states' centre up by up to 0.4 eV and the anion's p down by up to 0.6 in the five where those were compared, while another choice of orbitals often changes a share by 10 to 60% of itself."}, "notes": ["Our DFT code projects the states on free atoms' orbitals, made orthogonal by Löwdin's method, and our own script averages over energy, so counts and shares are approximate.", "A shell's centre is the mean energy of the middle 80% of its filled states, over all its element's atoms, and its marks are the means around their 10% and 90% points. Its count includes its share of the bonds, so a formally empty shell has one too.", "What a shell has below the lowest energy that is counted, as in the 2s bands of N, O and F, is left out, so its count can be short.", "Energies are from the valence-band top, and states are counted down to −12 eV. A shell may have gaps between its marks, so its centre is a mean and needn't be a level. Weight in a distant band can pull a mark far out, and the centre too.", "The U lowers the filled states of the shell that it acts on and raises the empty ones, so these figures depend on its size.", "The shares of the highest filled and the lowest empty state are means over any states that are degenerate with them. Those within 0.3 eV can differ, since a flatter band nearby can outweigh that state.", "The rest of the states lies in shells that aren't named, such as most elements' outer s, or in no orbital, as between the atoms. Most metals' empty p shells aren't projected on, so their neighbours' counts and shares take in part of that weight.", "The empty d shell of Ca is projected on for the shares, and not for the counts.", "The d shells of Ca and Y are wide enough to take in part of the neighbours' states, so their weight in the filled states can be too high.", "The remaining notes are on the crystal's structure and ground state.", "r²SCAN+U can choose the wrong magnetic order, or give one to a crystal that really has none.", "A U can give moments to a compound with one d electron that really has none, as it does the metal SrVO₃, and VO₂, whose ions really pair.", "With a U, an order of the d orbitals can distort a crystal far more than it really does."], "caution": "The crystal's structure or ground state is in some doubt; see the notes after the results.", "values": {"filled_shells": {"Y 4d": {"electrons_per_atom": 1.2, "centre_eV": -5.51, "lower_mark_eV": -6.8, "upper_mark_eV": -3.9}, "Ti 3d": {"electrons_per_atom": 2.1, "centre_eV": -4.19, "lower_mark_eV": -6.6, "upper_mark_eV": -0.1}, "O 2p": {"electrons_per_atom": 5.0, "centre_eV": -4.95, "lower_mark_eV": -6.6, "upper_mark_eV": -3.6}}, "shares_within_0.3_eV_of_the_valence_band_top_percent": {"Ti 3d": 81, "O 2p": 15, "Y 4d": 2, "the rest": 1}, "shares_within_0.3_eV_of_the_conduction_band_bottom_percent": {"Ti 3d": 82, "O 2p": 12, "Y 4d": 4, "Ca 3d": 1, "the rest": 2}, "shares_of_the_highest_filled_state_percent": {"Ti 3d": 79, "O 2p": 16, "Y 4d": 2, "Ca 3d": 1, "the rest": 2}, "shares_of_the_lowest_empty_state_percent": {"Ti 3d": 85, "O 2p": 8, "Y 4d": 5, "Ca 3d": 1, "the rest": 1}, "other_spins_edge_below_the_valence_band_top_eV": 3.1, "other_spins_edge_above_the_conduction_band_bottom_eV": 0.07, "top_and_bottom_have_opposite_spins": false}, "structure": {"cell": {"a": 5.355, "b": 5.63, "c": 7.667, "alpha": 89.85, "beta": 89.94, "gamma": 89.98}, "sites": [["Ca", "1a", 0, 0, 0], ["Y", "1a", 0.0318, 0.1327, 0.495], ["Y", "1a", 0.4949, 0.6298, 0.4961], ["Y", "1a", 0.5336, 0.4926, 0.0014], ["Ti", "1a", 0.0121, 0.564, 0.7501], ["Ti", "1a", 0.0117, 0.5647, 0.2465], ["Ti", "1a", 0.5156, 0.0604, 0.7511], ["Ti", "1a", 0.5167, 0.0607, 0.2469], ["O", "1a", 0.1291, 0.5933, 0.9908], ["O", "1a", 0.2132, 0.8724, 0.3065], ["O", "1a", 0.2181, 0.8699, 0.6824], ["O", "1a", 0.3154, 0.3718, 0.3014], ["O", "1a", 0.3207, 0.3532, 0.6829], ["O", "1a", 0.4137, 0.0998, 0.9893], ["O", "1a", 0.6326, 0.0192, 0.505], ["O", "1a", 0.6906, 0.7569, 0.8022], ["O", "1a", 0.7003, 0.7428, 0.2008], ["O", "1a", 0.8034, 0.2578, 0.8019], ["O", "1a", 0.8124, 0.2549, 0.1998], ["O", "1a", 0.9004, 0.5245, 0.504]], "relaxed_in": "r²SCAN+U (U = 1.4 eV on Ti)", "starting_structure": "a calculated one from the Materials Project"}, "ground_state": {"method": "r²SCAN+U", "program": "our DFT code", "energy_above_hull_meV_per_atom": 0, "magnetic_order": "ferromagnetic"}, "notes_on_the_results": {"notes": ["The remaining notes are on the crystal's structure and ground state.", "The crystal's relaxation began in space group Pm with 20 atoms in the primitive cell, and didn't keep that symmetry.", "The electrons with a U may settle in several states, and this is the lowest that a search found in this cell."]}, "run_times": {"this_property": ["Our DFT code, r²SCAN+U single point with density of states, 2 runs (20 atoms, 120 k-points, 880-point k-mesh for the density of states, spin-polarised): 13 to 25 min each on 16 vCPUs (Intel Xeon).", "Of these, the runs added for the analysis of the shells (methods run: r²SCAN+U) used 6.7 vCPU-hours.", "Of these, the runs added for the analysis of the band edges (methods run: r²SCAN+U) used 3.4 vCPU-hours.", "A calculation may also rest on runs that weren't added for it."]}}